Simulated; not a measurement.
{"formula": "La4CoAg2", "space_group": "C2/m", "property": "magnetic ground state among collinear orders", "method": {"name": "r²SCAN", "program": "dft", "known_error": "On metals of V to Ni other than oxides and halides in our tests, it told rightly whether a magnet has a net moment or is an antiferromagnet in 82 of 96, made strong magnets' net moments 14% too large on average, and gave moments to 13 of 22 that have no magnetic order. Its competing phases and elements may have used any of our builds. Put on one zero, their energies agreed within 0.13 meV per atom in nine of ten, but about one magnetic run in fifty ended in another state."}, "notes": ["The moments are spins alone, and a site's is that within a sphere whose radius is about 0.4 of its atom's shortest bond.", "A label such as La2 counts that element's sites, in the structure's order.", "The polarisation is averaged over about 0.1 eV.", "Moments that are too large can reverse the polarisation's sign, as they do in iron.", "r²SCAN puts the magnetic metals Cr, Fe and Co too low in energy beside many of their compounds, so one that has been made can seem unstable, most of all where that element is among its competing phases.", "In our tests r²SCAN made most magnetic metals' net moments too large, a few by over half. A weak moment can be several times too large, and even a large one may not be real."], "caution": "Some of these results are doubtful; see the notes after them.", "structure": {"cell": {"a": 13.792, "b": 5.001, "c": 6.069, "beta": 104.78}, "sites": [["La", "4i", 0.134, 0, 0.7856], ["La", "4i", 0.4232, 0, 0.7275], ["Co", "2a", 0, 0, 0], ["Ag", "4i", 0.2238, 0, 0.3317]], "relaxed_in": "r²SCAN", "starting_structure": "a calculated one from the Alexandria database"}, "values": {"magnetic_order": "ferromagnetic", "kind_of_order_is_decided_in_this_method": true, "net_moment_μB_per_formula_unit": 1.01, "magnetisation_T": 0.058, "site_moments_μB": {"La2": 0.09, "Co": 0.51}, "spin_polarisation_at_fermi_level_percent": 15, "list_of_orders": [{"order": "parallel spins", "energy_meV_per_magnetic_atom": 0}, {"order": "spins opposed in none of the Co–Co pairs at 5.00 Å, none at 6.07 Å and all at 7.34 Å (0.7 μB on Co)", "energy_meV_per_magnetic_atom": 7.6}, {"order": "spins opposed in all of the Co–Co pairs at 5.00 Å, none at 6.07 Å and half at 7.34 Å", "energy_meV_per_magnetic_atom": 33}, {"order": "spins opposed in half of the Co–Co pairs at 5.00 Å, none at 6.07 Å and 1/4 at 7.34 Å", "energy_meV_per_magnetic_atom": 35}]}, "ground_state": {"method": "r²SCAN", "program": "dft", "energy_above_hull_meV_per_atom": 63}, "notes_on_the_results": {"notes": ["By their coarse meshes of k-points, the list's energies can be several meV off.", "This is the lowest state found from eight collinear starts. The list's distances and energies, per Co, are from rougher runs with fewer k-points, on the structure relaxed from parallel spins. With the two compared states relaxed and with the full k-points, the best other state lies 8.0 meV per Co higher. The list leaves out further states, from +52 up."]}}